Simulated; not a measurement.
{"material": "amorphous Si₅₃Al₄₇ oxynitride with 29% N", "family": "silicate glasses and oxynitrides", "design": {"base": "Si", "second": "Al", "second_percent": 47, "third": null, "third_percent": 0, "fourth": null, "fourth_percent": 0, "nitrogen": 29}, "nominal_atomic_percent": {"Al": 18.49, "N": 17.59, "O": 43.06, "Si": 20.85}, "method": "One cell of this glass, which learned potentials quenched from the melt and DFT then relaxed. One cell's values scatter about the glass's. Springs kept the hot anions from pairing. So fast a quench leaves more disorder than a real glass has, and the composition may really crystallise or unmix. VASP then calculated the cells in r²SCAN+rVV10 at one k-point, without spin. A cell counts as relaxed if no force is over 0.15 eV/Å. A learned potential proposes how the ions follow a strain or a field, and directions in which it slides are pinned. That can leave one cell's modulus a fifth too high. The moduli are Voigt's averages, an upper bound. Neighbours are counted within 1.32 times the cation's usual distance to its three nearest anions, and their means are over the cations. The mean bond length averages each kind of bond's median. The formation energy is from the elements' crystals and molecules, whose runs had their own cutoff and k-meshes, with no correction. The electrons' responses are plain r²SCAN's. The spectrum is of independent electrons on a finer mesh, with the empty bands raised by HSE06's shift. Tauc's line is fitted where α is 30,000 to 200,000 per cm, and no gap is given where it ends well below the cells' lowest transitions. The index is at 633 nm, from ε∞ in a finite field, with that spectrum's dispersion.", "check_against_measurements": {"summary": "Against measurements on dense films and bulk glasses of oxides and oxynitrides, this method's mean error, and its root-mean-square error in a change, were: density 1% low and 5% (45 cases); Young's modulus 18% low and 21% (29 cases); index 1% high and 3% (34 cases); dielectric constant κ 3% low and 37% (76 cases); Tauc gap 13% low and 23% (31 cases, and 1 with no value). Over amorphous materials of all sorts, they were 1% high and 2% for 50 bond lengths, and 1% high and 13% for 53 coordination numbers. No formation energy or thermal conductivity was compared.", "properties": {"density": {"bar": "met", "least_change_taken_as_resolved": "12%"}, "Young's modulus": {"bar": "missed, with an error in a change of 21% (23% among films), against a bar of 11% and 64% for predicting no change", "least_change_taken_as_resolved": "26%"}, "refractive index": {"bar": "missed, with an error in a change of 4.1% among films, against a bar of 3.5% and 19% for predicting no change", "least_change_taken_as_resolved": "7%"}, "dielectric constant κ": {"bar": "missed, with an error in a change of 37% (45% among films), against a bar of 15% and 90% for predicting no change", "least_change_taken_as_resolved": "45%"}, "Tauc gap": {"bar": "missed, with an error in a change of 23%, against a bar of 9% and 39% for predicting no change", "least_change_taken_as_resolved": "26%"}, "mean bond length": {"bar": "missed, with an error in a change of 2.7% among films, against a bar of 2% and 22% for predicting no change", "least_change_taken_as_resolved": "4%"}, "mean coordination number": {"bar": "missed, with an error in a change of 13% (15% among films), against a bar of 10% and 69% for predicting no change", "least_change_taken_as_resolved": "17%"}}}, "atoms_in_the_cell": {"Al": 19, "N": 17, "O": 43, "Si": 20}, "density_g_per_cm3": 2.891, "youngs_modulus_gpa": 143.116, "mean_coordination": 4.128, "mean_bond_length_angstrom": 1.752, "formation_energy_ev_per_atom": -2.474, "bulk_modulus_gpa": 102.97, "shear_modulus_gpa": 56.418, "failures": [], "structure_from_the_learned_potential": {"cubic_cell_side_angstrom": 10.481, "positions_angstrom": {"Al": [[3.454, 9.569, 4.196], [7.185, 2.235, 6.747], [3.265, 0.448, 8.079], [0.18, 5.58, 1.425], [2.697, 8.031, 7.265], [9.759, 2.466, 7.157], [8.527, 5.483, 6.39], [6.625, 8.938, 10.456], [10.403, 10.326, 0.706], [4.929, 0.295, 1.954], [5.438, 6.144, 7.45], [3.034, 5.786, 1.934], [1.418, 4.044, 3.939], [10.39, 2.431, 2.248], [6.653, 0.332, 3.94], [8.085, 7.628, 8.192], [8.397, 10.337, 8.708], [0.203, 6.677, 9.091], [8.004, 6.223, 3.2]], "N": [[0.81, 1.998, 6.329], [6.956, 9.056, 8.593], [6.254, 6.268, 2.682], [4.705, 5.956, 5.762], [8.476, 3.585, 6.145], [0.664, 5.283, 10.155], [1.508, 4.21, 7.701], [2.449, 0.113, 9.758], [7.925, 9.447, 4.237], [9.171, 7.434, 9.592], [6.147, 8.324, 6.029], [4.539, 8.035, 3.629], [5.532, 9.166, 1.351], [9.192, 0.036, 2.031], [9.063, 6.336, 1.778], [3.757, 1.588, 1.326], [8.876, 2.428, 0.821]], "O": [[0.935, 1.216, 1.242], [2.899, 3.669, 5.518], [6.696, 1.058, 2.24], [8.23, 4.948, 10.177], [9.215, 2.41, 3.567], [4.085, 6.892, 1.217], [1.853, 2.748, 10.004], [8.465, 1.164, 7.475], [2.848, 5.198, 3.675], [1.245, 2.275, 3.698], [2.336, 9.256, 2.846], [4.831, 2.75, 9.852], [5.844, 3.637, 1.583], [2.532, 0.369, 5.004], [4.545, 7.699, 8.007], [7.096, 1.805, 4.953], [0.532, 4.142, 2.357], [8.237, 6.692, 4.957], [7.269, 2.976, 8.991], [7.672, 0.133, 10.38], [10.349, 0.159, 4.567], [2.008, 9.723, 7.517], [3.548, 8.531, 5.78], [7.551, 4.346, 3.64], [6.869, 7.208, 0.165], [1.95, 6.634, 6.583], [8.773, 8.477, 6.77], [4.817, 10.333, 7.642], [0.458, 4.875, 5.175], [10.363, 8.419, 3.254], [10.016, 5.941, 7.354], [3.347, 4.272, 1.18], [0.787, 8.848, 0.785], [5.637, 2.747, 7.193], [1.47, 6.689, 2.047], [5.06, 3.949, 3.986], [7.282, 6.195, 7.454], [9.873, 3.182, 8.879], [3.206, 2.078, 7.648], [4.911, 0.184, 3.759], [1.476, 7.898, 8.851], [10.213, 10.183, 9.307], [5.224, 4.932, 8.611]], "Si": [[2.345, 1.403, 0.372], [4.422, 3.126, 0.906], [1.202, 8.322, 2.27], [4.785, 7.576, 5.168], [8.036, 1.021, 1.287], [8.155, 3.053, 4.501], [0.94, 5.429, 6.613], [2.175, 2.908, 6.82], [1.321, 9.543, 9.056], [6.041, 4.612, 2.861], [7.789, 8.309, 5.487], [0.988, 3.904, 9.307], [5.598, 8.959, 7.555], [8.514, 3.4, 9.968], [5.186, 7.632, 2.132], [1.142, 1.105, 4.886], [3.959, 4.756, 4.848], [9.469, 9.756, 3.531], [5.662, 3.412, 8.663], [8.314, 6.502, 0.261]]}}, "structure_relaxed_by_dft": {"cubic_cell_side_angstrom": 10.474, "positions_angstrom": {"Al": [[3.458, 9.561, 4.198], [7.176, 2.239, 6.759], [3.261, 0.454, 8.062], [0.179, 5.583, 1.432], [2.7, 8.028, 7.248], [9.754, 2.463, 7.16], [8.516, 5.477, 6.387], [6.614, 8.951, 10.445], [10.392, 10.315, 0.697], [4.922, 0.296, 1.967], [5.41, 6.125, 7.47], [3.029, 5.777, 1.912], [1.431, 4.037, 3.936], [10.385, 2.432, 2.248], [6.652, 0.332, 3.952], [8.063, 7.611, 8.187], [8.398, 10.317, 8.693], [0.195, 6.675, 9.083], [7.995, 6.221, 3.205]], "N": [[0.81, 1.999, 6.327], [6.941, 9.051, 8.584], [6.244, 6.255, 2.678], [4.699, 5.945, 5.767], [8.475, 3.58, 6.148], [0.662, 5.288, 10.155], [1.515, 4.224, 7.692], [2.446, 0.121, 9.744], [7.925, 9.439, 4.233], [9.152, 7.432, 9.586], [6.147, 8.32, 6.019], [4.535, 8.012, 3.617], [5.515, 9.167, 1.349], [9.186, 0.028, 2.028], [9.056, 6.341, 1.782], [3.747, 1.586, 1.34], [8.873, 2.427, 0.82]], "O": [[0.926, 1.218, 1.237], [2.885, 3.663, 5.496], [6.694, 1.05, 2.246], [8.199, 4.949, 10.176], [9.2, 2.392, 3.56], [4.075, 6.888, 1.195], [1.852, 2.746, 9.992], [8.463, 1.161, 7.472], [2.862, 5.189, 3.655], [1.239, 2.269, 3.693], [2.357, 9.257, 2.83], [4.842, 2.71, 9.85], [5.846, 3.616, 1.583], [2.536, 0.368, 5.007], [4.529, 7.694, 7.993], [7.094, 1.799, 4.963], [0.538, 4.14, 2.355], [8.237, 6.691, 4.96], [7.266, 2.977, 8.976], [7.673, 0.132, 10.368], [10.34, 0.157, 4.573], [2.011, 9.715, 7.507], [3.557, 8.531, 5.767], [7.552, 4.342, 3.645], [6.854, 7.222, 0.186], [1.935, 6.65, 6.551], [8.765, 8.479, 6.783], [4.816, 10.338, 7.625], [0.457, 4.874, 5.16], [10.375, 8.414, 3.255], [10.003, 5.94, 7.353], [3.35, 4.262, 1.167], [0.795, 8.841, 0.777], [5.631, 2.79, 7.177], [1.475, 6.686, 2.057], [5.065, 3.932, 3.987], [7.259, 6.179, 7.446], [9.867, 3.19, 8.872], [3.211, 2.088, 7.643], [4.914, 0.168, 3.769], [1.479, 7.885, 8.839], [10.207, 10.17, 9.295], [5.196, 4.931, 8.653]], "Si": [[2.342, 1.403, 0.373], [4.422, 3.108, 0.908], [1.216, 8.319, 2.266], [4.788, 7.563, 5.156], [8.032, 1.02, 1.288], [8.157, 3.044, 4.507], [0.937, 5.436, 6.598], [2.173, 2.911, 6.816], [1.328, 9.529, 9.05], [6.044, 4.599, 2.858], [7.792, 8.31, 5.487], [0.994, 3.914, 9.301], [5.59, 8.955, 7.539], [8.511, 3.403, 9.963], [5.18, 7.626, 2.11], [1.143, 1.103, 4.888], [3.961, 4.747, 4.842], [9.467, 9.748, 3.528], [5.655, 3.412, 8.67], [8.298, 6.506, 0.272]]}}, "run_times": ["melt and quench on the learned potential PET-MAD-S 1.6 (with VASP's single points, to correct its pressure), 6 runs (99 to 102 atoms): 6,686 to 7,629 s each on 4 vCPUs (AMD EPYC).", "r²SCAN+rVV10 relaxation in VASP, 6 runs (99 to 102 atoms): 196 to 326 s each on 16 vCPUs (AMD EPYC, Intel Xeon).", "r²SCAN response to a field in VASP, 4 runs (99 to 102 atoms): 587 to 1,181 s each on 16 vCPUs (AMD EPYC, Intel Xeon).", "r²SCAN+rVV10 force constants in VASP, 4 runs (99 to 102 atoms): 426 to 818 s each on 16 vCPUs (AMD EPYC, Intel Xeon).", "r²SCAN+rVV10 elastic constants in VASP, 6 runs (99 to 102 atoms): 581 to 1,021 s each on 16 vCPUs (AMD EPYC).", "HSE06 levels in VASP, 4 runs (99 to 102 atoms): 116 to 159 s each on 16 vCPUs (AMD EPYC).", "r²SCAN optical spectrum in VASP, 4 runs (99 to 102 atoms): 412 to 626 s each on 16 vCPUs (AMD EPYC, Intel Xeon)."]}